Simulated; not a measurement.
{"property": "XPS core-level shifts at a defect", "host": "wurtzite AlN", "formula": "AlN", "space_group": "P6_3mc", "defect": "Zr on a site of Al next to an interstitial N", "symbol": "Zr_Al–N_i(-2)", "charge": -2, "series": ["Core-level shifts of Zr in wurtzite AlN", "Core-level shifts of the host's atoms around a guest on a site of Al next to an interstitial N in wurtzite AlN"], "method": "Every value is calculated by DFT, and not measured, in the plane-wave PAW program VASP 6.6.1. The cell has 160 sites, on a lattice from r²SCAN in our DFT code, with one mean-value k-point, a cutoff of 410 eV and the PAW files Al_GW, N and Zr_sv. The start is the lowest state of this charge in an earlier search of many sites, shapes and spins, in r²SCAN and HSE06. Its relaxation is in the meta-GGA r²SCAN, as a closed shell. That state's bonds, charges and core levels are used to choose at most three atoms, within 5.5 Å of the defect. On that structure, r²SCAN, the screened hybrid HSE06 and the GGA PBEsol give each one's binding energy as the difference of two total energies (ΔSCF), without and with a whole core hole. Its electron leaves the cell, the valence electrons relax, and the atoms and the other core electrons are held. The hole has no spin, and there is no spin–orbit coupling. Such an energy holds a constant of the PAW file, so only its shift is given, from a reference in the same supercell. Our own code aligns each cell with the perfect one by its far atoms' core levels, and takes out the potential of a charged defect's images, as Kumagai and Oba's point charges (Phys. Rev. B 89, 195205) in the crystal's calculated static permittivity. Bader charges are from critic2, with the smooth valence density summed in the whole density's basins, so they can differ from all-electron ones. The warm-ups start from neutral atoms' density, which in a charged cell draws a harmless warning from VASP's mixer (BRMIX).", "definitions": "A positive shift is to a higher binding energy. It's that between two peaks of one sample, with one Fermi level, in the limit of few defects. A defect that moves the Fermi level also moves all the peaks together, which isn't counted. A charged defect's own potential is counted, with no screening by free carriers or by a nearby defect of the other sign. The initial-state part is from the Kohn–Sham core level in the ground state, and the screening part is the rest, which is negative where the electrons screen the hole better than at the reference. The final state is the one that an SCF with a closed shell reached, and there are no satellites, widths or intensities. Few atoms lie beside a dilute defect, so a shift doesn't show that its peak could be seen. A small v is a vacancy.", "lab_check": "This method missed its lab check, whose mark was a mean miss of 25%. On 36 shifts of a host's atom with one or two known bonds changed, r²SCAN's mean miss was 0.63 eV, or 56% of the measured shifts' mean size (59% in HSE06 and 52% in PBEsol). Of the 34 that were measured at 0.3 eV or more, it gave 33 the right sign and 1 almost no shift, but it gave the smaller shift of Si–H in silicon the wrong sign. All are lines of O, C, Si, Ge or As, so no metal's line was checked, and none was measured at a lone defect in a bulk crystal. They are of the same bond at a surface, at an interface or in a film, where its strain, screening and charge differ. Our shift was too large in 13 of the 14 where our defect was charged (mostly O–H), and too small in 15 of the 22 where it was neutral. On 6 shifts between two forms of a guest, mostly in heavily doped or implanted samples, r²SCAN's mean miss was 2.55 eV (89%), with every sign right. Most of that miss is from two shifts in SiO₂ between forms of opposite charge, which it made about 2.5 times too large.", "known_error": "In our tests in r²SCAN, a cell about twice as large moved 35 shifts at 16 charged defects by a mean 0.02 eV (1.5% of their mean size) and at most 0.08, and 12 shifts at 6 neutral ones by a mean 0.04 eV (6%) and at most 0.15, at a deep defect in silicon. A cutoff of 600 eV with harder PAW files for the light elements moved 20 shifts by a mean 0.01 eV (0.7%). Like atoms' core levels in the perfect cells differ by up to 0.04 eV, and mostly by under 0.01, so a shift of under 0.1 eV means little. Searching 61 defects again, with three times the random moves, found a lower state at 7 of their 183 stable charges (4%).", "notes": ["In our tests on a few gas molecules, the frozen core of this PAW file for Al put two Al 2p shifts a mean 0.15 eV (12%) off all-electron ΔSCF's in PySCF."], "lines": [{"line": "Zr 3d", "atom": "Zr1", "which": "the defect's own Zr", "neighbours_in_r²SCAN": "6 N at 2.09 to 2.94 Å", "Bader_charge_in_r²SCAN_e": 2.21, "against": "the line of Zr_Al(+1) in the same crystal", "shift_eV": {"r²SCAN": -2.41, "HSE06": -2.41, "PBEsol": -2.33}, "agreement_between_methods": "The three methods agree on the sign. They span 0.08 eV, or 3% of their mean size.", "parts_in_r²SCAN_eV": {"initial_state": -2.24, "screening": -0.17}, "alignment_and_images_included_in_r²SCAN_eV": -1.17, "reference_sites_in_r²SCAN": [{"neighbours": "5 N at 2.04 to 2.91 Å", "Bader_charge_e": 2.26}]}, {"line": "N 1s", "atom": "N2", "which": "part of the defect itself, on no site of N's own or sharing one", "neighbours_in_r²SCAN": "5 Al at 1.94 to 2.05 Å, 1 Zr at 2.12 Å and 3 N at 2.28 to 2.31 Å", "Bader_charge_in_r²SCAN_e": -2.24, "against": "the line of N in the perfect crystal", "shift_eV": {"r²SCAN": -3.12, "HSE06": -3.11, "PBEsol": -2.89}, "agreement_between_methods": "The three methods agree on the sign. They span 0.23 eV, or 8% of their mean size.", "parts_in_r²SCAN_eV": {"initial_state": -2.8, "screening": -0.32}, "alignment_and_images_included_in_r²SCAN_eV": -0.67, "reference_sites_in_r²SCAN": [{"neighbours": "4 Al at 1.89 to 1.90 Å", "Bader_charge_e": -2.4}]}, {"line": "Al 2p", "atom": "Al3", "which": "the Al whose bonds the defect changes most, or one of several such, which is on or near a site of its own, 1.9 Å from the nearest part of the defect", "neighbours_in_r²SCAN": "5 N at 1.94 to 2.01 Å", "Bader_charge_in_r²SCAN_e": 2.42, "against": "the line of Al in the perfect crystal", "shift_eV": {"r²SCAN": -1.27, "HSE06": -1.28, "PBEsol": -1.24}, "agreement_between_methods": "The three methods agree on the sign. They span 0.04 eV, or 3% of their mean size.", "parts_in_r²SCAN_eV": {"initial_state": -1.14, "screening": -0.13}, "alignment_and_images_included_in_r²SCAN_eV": -0.63, "reference_sites_in_r²SCAN": [{"neighbours": "4 N at 1.89 to 1.90 Å", "Bader_charge_e": 2.4}]}], "structure_in_r²SCAN": {"shape": "One Zr lies on a 4-fold site of Al, with 6 N at 2.09 to 2.94 Å. One N lies between the sites, with 5 Al at 1.94 to 2.05 Å, 1 Zr at 2.12 Å and 3 N at 2.28 to 2.31 Å. Those two atoms are 2.12 Å apart.", "largest_force_eV_per_Å": 0.02, "triplet_above_the_closed_shell_at_this_structure_and_k_point_eV": 3.3, "nearest_and_most_shifted_atoms": {"columns": "atom, x, y and z (Å from the defect's middle), Bader charge (e), and initial-state shift (eV; Al 2p, N 1s and Zr 3d) from its own site in the perfect crystal, or for one of the defect's own atoms from its reference", "rows": ["Zr1 0.767 -0.436 0.589 +2.21 -2.24", "N2 -0.767 0.436 -0.589 -2.24 -2.80", "Al3 -2.191 1.268 -1.616 +2.42 -1.14", "Al4 -0.792 -1.238 -1.652 +2.41 -1.05", "Al5 0.676 1.316 -1.658 +2.41 -1.03", "Al6 -2.198 -0.372 0.602 +2.42 -1.01", "Al7 -0.781 2.104 0.603 +2.42 -1.05", "N8 -0.833 -1.724 0.227 -2.15 -1.90", "N9 1.053 1.605 0.220 -2.16 -1.91", "N10 2.540 -1.466 0.063 -2.25 -0.77", "N11 0.824 -0.472 2.722 -2.25 -0.60", "N12 -2.579 1.502 0.289 -2.35 -2.36", "N13 0.896 -0.511 -2.352 -2.37 -1.04", "N14 -2.367 -0.494 -2.442 -2.39 -1.45", "N15 -0.758 2.306 -2.441 -2.39 -1.43", "Al16 2.433 -1.402 -1.822 +2.40 -0.89", "Al17 2.536 2.339 0.800 +2.39 -1.43", "Al18 -4.016 2.332 0.806 +2.39 -1.67"]}, "references": {"Zr_Al(+1)": "One Zr lies on a 4-fold site of Al, with 5 N at 2.04 to 2.91 Å."}, "primitive_cell_Å": ["3.1071 0.0000 0.0000", "-1.5536 2.6908 0.0000", "0.0000 0.0000 4.9789"], "supercell_matrix": [[-4, 0, 0], [1, -2, 2], [2, 5, 0]], "nearest_image_Å": 12.4}, "run_times": ["r²SCAN relaxation in VASP, with core levels and a triplet's single point, 2 runs (160 to 161 atoms): 414 to 522 s each on 16 vCPUs (AMD EPYC).", "r²SCAN relaxation of the perfect cell in VASP, with core levels (160 atoms): 205 s on 16 vCPUs (AMD EPYC).", "r²SCAN single point in VASP, and its Bader charges in critic2, 3 runs (160 to 161 atoms): 166 to 254 s each on 16 vCPUs (AMD EPYC).", "r²SCAN single points without a core hole and with each, in VASP, from a semilocal warm-up, 4 runs (160 to 161 atoms): 252 to 898 s each on 16 vCPUs (AMD EPYC).", "HSE06 single point without a core hole, in VASP, from a semilocal warm-up, 3 runs (160 to 161 atoms): 520 to 627 s each on 16 vCPUs (AMD EPYC, Intel Xeon).", "HSE06 single point with a core hole, in VASP, from a semilocal warm-up, 6 runs (160 to 161 atoms): 383 to 627 s each on 16 vCPUs (AMD EPYC).", "PBEsol single points without a core hole and with each, in VASP, from a semilocal warm-up, 4 runs (160 to 161 atoms): 89 to 384 s each on 16 vCPUs (AMD EPYC, Intel Xeon).", "PBEsol single point without a core hole, in VASP, from a semilocal warm-up (160 atoms): 59 s on 16 vCPUs (Intel Xeon)."]}